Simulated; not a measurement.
{"fragment": "NH2", "formula": "H2N", "covered_by": "(Cp)*, 4 in the cell, or 2.3 a nm²", "abbreviations": {"Cp": "cyclopentadienyl, C5H5"}, "face": "Mo(110)", "about": "Part of a network of reactions for the thermal atomic layer deposition of Mo on itself. The slab was cut from the crystal at rev-vdW-DF2's lattice (a = 3.149 Å), and is 6.7 Å thick, with its lowest 50% of atoms held. In rev-vdW-DF2's tests of this slab with Cl, CO and an adatom, a finer k-mesh than the energies' moved an energy of adsorption by up to 0.03 eV (1.5%), a wider cell (where the site was the same) by 0.02 eV (0.8%), and more held layers by 0.02 eV (0.9%), where the percentages are of those energies' mean size. ", "method": "Plane-wave PAW DFT in our DFT code. rev-vdW-DF2 made the structures and vibrations, from starts that learned potentials proposed, and r²SCAN+rVV10, optB88-vdW and RPBE are single points on those structures. optB88-vdW is close kin to rev-vdW-DF2, so their agreement shows little. RPBE has no dispersion, so it binds large fragments too weakly, to the slab and to each other. A star marks what is adsorbed. Energies are electronic, with no zero-point energy unless they say so. PET-MAD ran with D3 dispersion. The slab is Mo100, with its lowest 50 atoms held, in a cell of 1.75 nm² by 22.5 Å, with a dipole correction. Its k-mesh is 2×2 shifted for structures and 3×3 for energies, which are extrapolated from a Gaussian smearing of 0.2 eV. Each energy had a search for lower electronic states. rev-vdW-DF2's also tested for a magnet, and the other methods have spin only where it found one. In a bond or a structure the slab's atoms are marked (s) and the layer's (l), and z is from the slab's highest atom under the layer alone. Atoms count as bonded within 1.22 times the sum of their covalent radii plus 0.1 Å, and hollows of different stacking aren't told apart. Wavenumbers are with the slab held still, so by the reduced mass the stretch of a bond to one of its atoms is too low, by up to about half where that atom is much the lighter. The layer is held still too, so the stretch of a heavy atom's bond to one of its light atoms can be several times too low. The layer's copies are spectators, and whatever the equation names is added to them. Every structure has that same count, which stay whole on the slab but are arranged anew, and its energy is taken against the layer alone, as its own search arranged it, which needn't be the lowest way. What is added can squeeze the spectators into the rest of a small cell, which can cost more than on a wide face at this coverage. Only a metal atom that is added, bare or in a complex, may bond to spectators, and not if one of its ligands is their like. Any other bond to one counts as another species, and so as another step. Whether such a layer would form, or last at a process's temperature, isn't tested here.", "the_layer_alone_in_rev-vdW-DF2": {"copies_by_their_bonds": {"C to 1 Mo; C to 2 Mo (×4)": 4}}, "known_errors": ["Against 9 binding energies of H, O and small molecules on Ru, Rh and Ir, derived from measurements, the mean absolute error was 0.33 eV (29% of the mean size) in rev-vdW-DF2, 0.49 (43%) in r²SCAN+rVV10, 0.33 (29%) in optB88-vdW and 0.29 (25%) in RPBE. In rev-vdW-DF2, all of them were too strong. RPBE's error is mostly that of NH₃ and two alkanes, which it binds too weakly or not at all. In rev-vdW-DF2, 7 differences between them of over 0.2 eV (0.61 on average) were 25% off, and 100% had the right sign. So rev-vdW-DF2 missed our pass mark (0.2 eV and 25%, with differences under 50% off and 85% right in sign). Trends between faces are barely tested. No measured case had a halogen, a precursor or a large ligand, or was on Mo or a compound.", "That check is of clean faces. Among spectators only two values were checked, water's binding among O on Ru and CO's barrier to burning among O on Rh (with 0.44 of a layer, against the measured 0.5), and the mean absolute error was 0.18 eV (20% of the mean size) in rev-vdW-DF2, 0.33 (37%) in r²SCAN+rVV10, 0.18 (21%) in optB88-vdW and 0.27 (30%) in RPBE. These are too few for a pass.", "A lower arrangement may exist. A fragment that is no step's reactant has seldom had such a start.", "Of 161 random states and tops on covered faces, a search twice as long from another seed found one lower by over 0.1 eV for 29 (18%), by 1.12 eV at most, and only a higher one for 25. It found one for 1 of the 2 that had none.", "In 14 random cases with no spin in the narrower cells, VASP's r²SCAN+rVV10 gave the saddles' heights over their two ends within 0.008 eV of this program's on average (1.0% of their mean size), and 0.04 eV at worst."], "search": "The learned potential PET-MAD relaxed 56 starts, and then 32 changes to the lowest. Some were set aside, as a spectator broke up (1 start). Another learned potential relaxed the lowest again. DFT relaxed 4 of the proposed structures.", "reaction": "NH3(g) → NH2* + 0.5 H2(g)", "its_energy_eV": {"covered": {"rev-vdW-DF2": -1.11, "r²SCAN+rVV10": -1.17, "optB88-vdW": -1.15, "RPBE": -0.45, "range": "0.72 eV, 74% of their mean size (0.06 eV without RPBE)", "signs": "agree"}, "clean": {"rev-vdW-DF2": -1.24, "r²SCAN+rVV10": -1.3, "optB88-vdW": -1.27, "RPBE": -0.73}}, "rise_from_the_clean_face_eV": {"rev-vdW-DF2": 0.13, "r²SCAN+rVV10": 0.14, "optB88-vdW": 0.12, "RPBE": 0.29, "range": "0.17 eV, 100% of their mean size (0.02 eV without RPBE)", "signs": "agree"}, "in_rev-vdW-DF2": {"bonded": "N to 2 Mo", "bonded_on_the_clean_face": "N to 2 Mo", "bonds_to_the_slab_Å": {"N1–Mo(s)": [2.18, 2.19]}, "own_bonds_Å": {"N1–H2": 1.02, "N1–H3": 1.02}, "bader_charge_e": -0.53, "bader_charges_e": {"N1": -1.2, "H2": 0.34, "H3": 0.33}, "work_function_eV": {"the_layer_alone": 3.47, "with_it": 3.45}, "wavenumbers_cm-1": "241 292 457 601 663 682 1478 3344 3422", "to_the_nearest_spectators_Å": ["H2–H(l) 1.90", "H3–H(l) 2.05", "H3–H(l) 3.00"], "structure_Å": "N1 0.00 0.00 1.65; H2 0.76 0.25 2.30; H3 -0.82 -0.24 2.21; Mo(s) 0.62 -1.23 -0.05; Mo(s) -0.41 1.26 -0.07; H(l) 2.55 0.68 2.76; H(l) -1.22 -2.23 2.51; H(l) -2.53 2.21 2.39"}, "notes": ["Some of the clean face's values are from a cell of another width."], "run_times": ["a search for a fragment's layers with the learned potential PET-MAD (190 atoms): 2,971 s on 16 vCPUs (AMD EPYC).", "anneals by molecular dynamics, and relaxations with a learned potential, and not DFT (140 atoms): 164 s on one shared H100.", "relaxations with a learned potential, and not DFT, 2 runs (140 to 143 atoms): 1 to 2 s each on one shared H100.", "rev-vdW-DF2 relaxation of a slab in our DFT code, 8 runs (140 to 143 atoms): 162 to 556 s each on 16 vCPUs (AMD EPYC).", "rev-vdW-DF2 single point on a slab in our DFT code, with a search for lower electronic states, 4 runs (140 to 143 atoms): 57 to 584 s each on 16 vCPUs (AMD EPYC).", "a search for a fragment's poses with the learned potential PET-MAD (103 atoms): 84 s on 16 vCPUs (AMD EPYC).", "a search for a fragment's poses among spectators with the learned potential PET-MAD (143 atoms): 189 s on 16 vCPUs (Intel Xeon).", "r²SCAN+rVV10 single point on a slab in our DFT code, with a search for lower electronic states, 2 runs (140 to 143 atoms): 288 to 674 s each on 16 vCPUs (AMD EPYC, Intel Xeon).", "optB88-vdW single point on a slab in our DFT code, with a search for lower electronic states, 2 runs (140 to 143 atoms): 139 s each on 16 vCPUs (AMD EPYC).", "RPBE single point on a slab in our DFT code, with a search for lower electronic states, 2 runs (140 to 143 atoms): 77 to 93 s each on 16 vCPUs (AMD EPYC).", "rev-vdW-DF2 force constants of an adsorbate by finite differences in our DFT code (143 atoms): 618 s on 16 vCPUs (AMD EPYC)."]}